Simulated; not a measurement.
{"formula": "C10H12ClCuNO4", "space_group": "P-1", "property": "Bader charges", "method": {"name": "r²SCAN+rVV10, with Bader's analysis of the density", "program": "our DFT code", "known_error": "In our tests on over 100 crystals, our DFT code's and VASP's mean charges of an element differed by 0.01 e in the median, and by about 0.3 e at most, in perchlorates, where our DFT code's match a calculation with all the electrons."}, "notes": ["Sites are numbered by element in the order of the structure's list, and are given only where an element's atoms differ by 0.05 e or more.", "A Bader charge is not an oxidation state: in a salt it's usually smaller, and in an alloy it also counts how the atoms share the space.", "Our own script averages the atoms' charges, and gives any maximum of the density on a bond between two like atoms of a non-metal or metalloid to those atoms.", "The remaining notes are on the crystal's structure and ground state.", "r²SCAN binds monovalent Cu in oxides too weakly against divalent Cu and the metal, by about 0.1 eV for each Cu atom in our test against measurement. So it makes Cu₂O unstable against CuO and Cu, though the real one is stable.", "Without a U, the gap in r²SCAN+rVV10 of a compound with moments on an open d shell can be several times too narrow.", "r²SCAN+rVV10 can choose the wrong magnetic order, or give one to a crystal that really has none."], "caution": "The crystal's structure or ground state is in some doubt; see the notes after the results.", "values": {"mean_charges_e": {"N": -1.31, "H": 0.07, "Cu": 1.19, "C": 0.44, "O": -1.22, "Cl": -0.28}, "charges_of_unlike_sites_e": {"H1": 0.08, "H2": 0.05, "H3": 0.11, "H4": 0.08, "H5": 0.07, "H6": 0.1, "H7": 0.06, "H8": 0.1, "H9": 0.06, "H10": 0.08, "H11": 0.05, "H12": 0.05, "C1": 0.57, "C2": -0.02, "C3": 0.1, "C4": 1.67, "C5": -0.03, "C6": 1.68, "C7": -0.03, "C8": 0.53, "C9": -0.04, "C10": -0.05}, "mean_basin_volumes_Å3": {"N": 13.4, "H": 6.1, "Cu": 9.3, "C": 9.0, "O": 15.2, "Cl": 29.6}}, "structure": {"cell": {"a": 7.578, "b": 7.708, "c": 10.888, "alpha": 98.07, "beta": 115.37, "gamma": 98.76}, "sites": [["N", "2i", 0.1002, 0.1277, 0.2363], ["H", "2i", -0.0173, 0.2944, 0.9486], ["H", "2i", 0.2776, 0.522, 0.5673], ["H", "2i", 0.2572, 0.867, 0.8367], ["H", "2i", 0.3179, 0.8331, 1.0082], ["H", "2i", 0.1765, 0.4889, 0.3836], ["H", "2i", 0.3243, 0.2599, -0.0065], ["H", "2i", 0.4136, 0.6387, 0.4915], ["H", "2i", 0.3647, 0.0594, 0.3517], ["H", "2i", 0.3357, 0.7361, 0.2453], ["H", "2i", 0.476, 0.8546, 0.7938], ["H", "2i", 0.5589, 0.45, 0.7238], ["H", "2i", 0.4222, 0.6356, 0.1291], ["Cu", "2i", 0.0169, 0.0356, 0.3941], ["C", "2i", -0.0042, 0.1933, 0.1261], ["C", "2i", 0.0721, 0.2426, 0.0369], ["C", "2i", 0.2096, 0.7905, 0.898], ["C", "2i", 0.1642, 0.74, 0.4848], ["C", "2i", 0.2653, 0.5873, 0.483], ["C", "2i", 0.3459, 0.2025, 0.6717], ["C", "2i", 0.2631, 0.224, 0.0626], ["C", "2i", 0.2851, 0.1118, 0.2611], ["C", "2i", 0.3724, 0.1588, 0.1781], ["C", "2i", 0.5493, 0.3282, 0.7629], ["O", "2i", 0.1142, 0.7717, 0.5812], ["O", "2i", 0.137, 0.8274, 0.3907], ["O", "2i", 0.2533, 0.1263, 0.7301], ["O", "2i", 0.2827, 0.1817, 0.5416], ["Cl", "2i", 0.2114, 0.558, 0.8432]], "relaxed_in": "r²SCAN+rVV10", "starting_structure": "a measured one from the Crystallography Open Database"}, "ground_state": {"method": "r²SCAN+rVV10", "program": "our DFT code", "energy_above_hull_meV_per_atom": 219, "magnetic_order": "antiferromagnetic"}, "notes_on_the_results": {"notes": ["The remaining notes are on the crystal's structure and ground state.", "The crystal's relaxation moved far from the starting structure.", "Its volume ends 10% smaller than in the measured structure from which it began. The calculation leaves out thermal and zero-point expansion."]}, "run_times": {"this_property": ["Our DFT code, r²SCAN+rVV10 single point with Bader charges (58 atoms, 75 k-points, spin-polarised): 6.1 min on 16 vCPUs (Intel Xeon)."]}}